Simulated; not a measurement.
{"formula": "SnS2", "space_group": "R-3m", "property": "Seebeck coefficient against doping and temperature", "of": {"carriers": "holes"}, "method": {"name": "Boltzmann equation at a constant relaxation time, on HSE06's bands with spin–orbit coupling", "program": "The DFT code and BoltzTraP2 26.3.1", "known_error": "In our only tests with gaps over 1 eV in r²SCAN, on three oxides and TiCoSb, whose gaps reach 2.2 eV, it fell short of all 14 measured coefficients, typically by a third. Our tests had bands that were fitted to HSE06's levels at fewer k-points."}, "notes": ["Each mass is that of one parabolic band with as many holes and the same conductivity or Seebeck coefficient.", "The values without an axis are for grains of all orientations side by side.", "While one sign of carrier conducts, the coefficient depends on how the relaxation time changes with energy, and not on its length. The second set of values has scattering in proportion to the density of states, which in doped crystals missed measurements by more, nearly always falling short, and sometimes had the wrong sign.", "Doping only moves the Fermi level in the static crystal's bands, which is crude at 10²¹ per cm³. Phonon drag and polarons are left out, and whether the crystal can be so doped or so heated isn't calculated.", "The remaining notes are on the crystal's structure and ground state.", "A crystal with this formula and space group has been made, but this one began from another, predicted structure, and needn't have the same arrangement of atoms.", "The gap in r²SCAN+rVV10 is typically 20 to 30% too narrow, by our tests."], "caution": "Some of these results are doubtful; see the notes after them.", "values": {"net_doping_per_cm3": [1e+18, 1e+19, 1e+20, 1e+21], "seebeck_coefficient_microvolt_per_K": {"300 K": [713, 514, 318, 138], "600 K": [796, 598, 400, 207], "900 K": [842, 643, 445, 250]}, "seebeck_coefficient_with_scattering_by_density_of_states_microvolt_per_K": {"300 K": [648, 450, 255, 85], "600 K": [745, 547, 349, 163], "900 K": [803, 604, 407, 215]}, "seebeck_coefficient_by_axis_microvolt_per_K": {"a": {"300 K": [709, 511, 315, 132], "600 K": [787, 589, 391, 197], "900 K": [831, 632, 434, 239]}, "c": {"300 K": [791, 593, 400, 232], "600 K": [886, 688, 489, 290], "900 K": [912, 714, 515, 315]}}, "conductivity_over_relaxation_time_1e18_per_ohm_m_s": {"300 K": [0.036, 0.36, 3.6, 32], "600 K": [0.027, 0.27, 2.7, 25], "900 K": [0.022, 0.22, 2.2, 21]}, "conductivity_over_relaxation_time_by_axis_1e18_per_ohm_m_s": {"a": {"300 K": [0.052, 0.52, 5.1, 45], "600 K": [0.037, 0.37, 3.7, 33], "900 K": [0.029, 0.29, 2.8, 27]}, "c": {"300 K": [0.0047, 0.047, 0.48, 5.8], "600 K": [0.0074, 0.074, 0.75, 8.1], "900 K": [0.0088, 0.088, 0.89, 9.2]}}, "fermi_level_below_the_valence_band_top_eV": {"300 K": [-0.15, -0.09, -0.03, 0.05], "600 K": [-0.36, -0.24, -0.12, 0.01], "900 K": [-0.6, -0.42, -0.24, -0.05]}, "conductivity_mass_in_electron_masses": {"300 K": [0.78, 0.78, 0.79, 0.88], "600 K": [1.0, 1.0, 1.0, 1.1], "900 K": [1.3, 1.3, 1.3, 1.4]}, "seebeck_mass_in_electron_masses": {"300 K": [5.5, 5.5, 5.5, 5.5], "600 K": [5.2, 5.2, 5.2, 5.1], "900 K": [4.9, 4.9, 4.9, 4.9]}, "highest_power_factor_over_relaxation_time_1e10_W_per_m_K2_s": {"300 K": 63, "600 K": 110, "900 K": 130}, "doping_at_that_power_factor_per_cm3": {"300 K": 7e+20, "600 K": 1e+21, "900 K": 1e+21}, "seebeck_coefficient_at_that_power_factor_microvolt_per_K": {"300 K": 160, "600 K": 207, "900 K": 250}, "gap_of_these_bands_eV": 2.31}, "structure": {"cell": {"a": 3.651, "c": 20.068}, "sites": [["Sn", "3a", 0, 0, 0], ["S", "6c", 0, 0, 0.4065]], "relaxed_in": "r²SCAN+rVV10", "starting_structure": "a calculated one from the Open Quantum Materials Database"}, "ground_state": {"method": "r²SCAN+rVV10", "program": "dft", "energy_above_hull_meV_per_atom": 26, "magnetic_order": "none"}, "notes_on_the_results": {"notes": ["HSE06's levels were calculated at every k-point. A rough fit to them, from r²SCAN's bands, served only to choose the first of those k-points.", "The bands have a gap of 2.31 eV, against a gap of 1.81 eV in r²SCAN with spin–orbit coupling.", "Within 0.3 eV of their top, the valence bands have maxima at a point near k = (0, 0.14, 0.71) (6 valleys), at a point near k = (0.2, 0.2, 0) (6 valleys, 0.07 eV lower), at Γ (one valley, 0.14 eV lower) and at a point near k = (0.31, 0, 0.18) (6 valleys, 0.28 eV lower). Here k is in the reciprocal axes of the conventional cell. Valleys with a barrier of under 15 meV between them count as one. Where two bands cross, the interpolation can make the crossing look like a valley.", "The sums count the calculated bands' states within 1.2 eV of the band edges, with BoltzTraP2's limit on the Fermi function's argument (fd._FD_XMAX) set to 60. For the second set, our script finds the mean squared velocity at each energy in bins of 0.005 meV, on up to eight randomly shifted k-meshes.", "BoltzTraP2 interpolated the bands from 533 k-points that symmetry leaves distinct, and misses further points near the edges by about 1 meV. As a check, the sums were repeated with those further points in the interpolation, with other random shifts. That changes the given tables of Seebeck coefficients and conductivities by 1% or less, with a coefficient's size taken as at least 86 μV/K and at most 500.", "The highest power factor is sought among the dopings of 10¹⁷ to 10²¹ per cm³ that give the coefficient the carriers' own sign, and leave the Fermi level within 0.5 eV of the gap. At 600 and 900 K it is still rising at one of those limits.", "The remaining notes are on the crystal's structure and ground state.", "The crystal lies 26 meV per atom above another structure of this formula, a measured one (COD 7038079) in space group P-3m1."]}, "run_times": {"this_property": ["r²SCAN single point, 2 runs (3 atoms): 5 s (196 k-points) and 6 s (500 k-points) on 4 vCPUs (AMD EPYC).", "r²SCAN single point with band energies, 4 runs (3 atoms, 196 k-points): from 5 s (bands at 96 k-points) to 6 s (bands at 24 k-points) on 4 vCPUs (AMD EPYC), summing to 22 s.", "r²SCAN+SOC single point with band energies, 4 runs (3 atoms, 196 k-points): from 8 s (bands at 6 k-points) to 13 s (bands at 58 k-points) on 4 vCPUs (Intel Xeon), summing to 38 s.", "r²SCAN+SOC single point with band energies, 2 runs (3 atoms, 196 k-points): 12 s (bands at 267 k-points) and 14 s (bands at 260 k-points) on 16 vCPUs (Intel Xeon).", "Gaussian-process model of a hybrid's correction to the bands, 4 runs: 2 s each on 4 vCPUs (AMD EPYC), summing to 8 s.", "HSE06+SOC single point with band energies, 3 runs (3 atoms, 64 k-points, light settings): from 11 s (bands at 28 k-points) to 21 s (bands at 20 k-points) on 16 vCPUs, summing to 47 s.", "HSE06+SOC single point with band energies, 2 runs (3 atoms, 64 k-points, light settings): 69 s (bands at 14 k-points) and 3.9 min (bands at 584 k-points) on 16 vCPUs (Intel Xeon).", "BoltzTraP2, band interpolation and Boltzmann transport, 2 runs (3 atoms, 6 bands): 13 s (573 irreducible k-points) and 15 s (533 irreducible k-points) on 4 vCPUs (AMD EPYC).", "BoltzTraP2, band interpolation and search for valleys (3 atoms, 6 bands, 533 irreducible k-points): 6 s on 4 vCPUs (AMD EPYC).", "Together these used 1.8 vCPU-hours."]}}